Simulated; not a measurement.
{"formula": "CaCO3", "space_group": "R-3c", "property": "the elastic constants, and the bulk, shear and Young's moduli", "method": {"name": "small strains, starting from the crystal as relaxed in vdW-DF3-opt2", "program": "VASP 6.6.1", "run_in": "vdW-DF3-opt2", "as_run": ["VASP strained the relaxed crystal, in vdW-DF3-opt2."], "by_quantity": ["bulk modulus: vdW-DF3-opt2, Hill's mean"], "in_general": "The cell is strained slightly along each independent direction, its atoms are relaxed, and the elastic constants are read from the stresses, in the ground state's own method and magnetic order. The moduli are Hill's means for a dense polycrystal at 0 K. They say how a perfect crystal gives at first, and nothing of when it yields or breaks. Our DFT code, VASP or ABINIT gives the forces and stresses, and our own scripts fit the constants to them. Outside our DFT code they also relax the atoms, and they correct VASP's stress for its cutoff."}, "notes": ["VASP strained the relaxed crystal, in vdW-DF3-opt2."], "caution": "Some of these results are doubtful; see the notes after them.", "structure": {"cell": {"a": 5.009, "c": 16.815}, "sites": [["Ca", "6b", 0, 0, 0], ["C", "6a", 0, 0, 0.25], ["O", "18e", 0.2584, 0, 0.25]], "relaxed_in": "vdW-DF3-opt2", "starting_structure": "a measured one from the Crystallography Open Database"}, "values": {"bulk_modulus_in_GPa": 83, "shear_modulus_in_GPa": 33, "Young's_modulus_in_GPa": 88}, "notes_on_the_results": {"notes": ["Elastic constants in GPa (atoms relaxed under strains of about 1%, x along a and y in the plane of a and b): C₁₁ = 160, C₁₂ = 65.2, C₁₃ = 60.5, C₃₃ = 87.6, C₄₄ = 35.7, C₁₄ = 21.7.", "A polycrystal, by Hill's mean: bulk modulus 82.6 GPa, shear modulus 33.4 GPa, Young's modulus 88.3 GPa, Poisson's ratio 0.32. The crystal is so anisotropic that the mean is only a rough guide, since Reuss's and Voigt's bounds put the shear modulus between 28.2 and 38.6 GPa."]}, "run_times": {"this_calculation": ["The learned potential PET-OMat, finite-difference Hessian to precondition DFT's relaxation, 5 runs (10 atoms): 9 to 12 s each on 4 vCPUs (AMD EPYC), summing to 55 s.", "VASP, vdW-DF3-opt2 relaxation in a fixed cell for the elastic constants, 5 runs (10 atoms, 196 k-points): from 56 s (2 steps) to 3.2 min (3 steps) on 16 vCPUs, summing to 11 min.", "Together these used 3.1 vCPU-hours."]}}